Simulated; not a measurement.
{"formula": "TlC3ON3", "space_group": "C2/c", "property": "spin–orbit splittings at the band edges", "method": {"name": "r²SCAN with spin–orbit coupling", "program": "dft", "known_error": "In our tests on 11 semiconductors with no atom heavier than tellurium, r²SCAN's split-off energies were typically 5% under the measured ones (in Carrier and Wei, arXiv:cond-mat/0403409), while its gaps are usually too narrow, and its spin splittings have had only one test against measurement (Sakano et al., arXiv:1205.3005)."}, "notes": ["The bands, and so the gap, were made self-consistent with spin–orbit coupling, with no atom moved.", "The crystal has an inversion, which with time reversal keeps every level twofold, so no band's spins are split.", "Coordinates of k are in the reciprocal axes of the conventional cell.", "The remaining notes are on the crystal's structure and ground state.", "The gap in r²SCAN is typically 20 to 30% too narrow, by our tests."], "structure": {"cell": {"a": 15.444, "b": 8.208, "c": 10.583, "beta": 130.44}, "sites": [["Tl", "8f", 0.1642, 0.0604, 0.323], ["C", "8f", 0.0335, 0.2771, 0.9332], ["C", "8f", 0.0707, 0.3409, 0.6205], ["C", "8f", 0.1218, 0.4721, 0.7328], ["O", "8f", 0.0727, 0.1714, 0.4587], ["N", "8f", 0.1211, 0.2861, 0.562], ["N", "8f", 0.1198, 0.2229, 0.9822], ["N", "8f", 0.1616, 0.4173, 0.3225]], "relaxed_in": "r²SCAN", "starting_structure": "a measured one from the Crystallography Open Database"}, "values": {"r²SCAN_gap_without_the_coupling_eV": 1.78, "r²SCAN_gap_with_the_coupling_eV": 1.76, "valence_top_at": "zone-boundary point k = (1, 0, 0)", "conduction_bottom_at": "near k = (0.5, 0, 0.17)", "valence_spin_splitting_meV": 0, "valence_spin_splitting_coefficient_α_eV_Å": 0, "conduction_spin_splitting_meV": 0, "conduction_spin_splitting_coefficient_α_eV_Å": 0}, "ground_state": {"method": "r²SCAN", "program": "dft", "energy_above_hull_meV_per_atom": 579, "magnetic_order": "none"}, "notes_on_the_results": {"notes": ["Without the coupling, neither edge is a threefold level that lies clear of the other bands, so no split-off energy is given."]}, "run_times": {"this_property": ["r²SCAN+SOC single point with band energies (32 atoms, 24 k-points, with a search for the band edges over many further k-points): 36 s on 16 vCPUs (AMD EPYC)."]}}